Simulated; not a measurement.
{"formula": "Sr", "space_group": "Fm-3m", "property": "relaxed structure and ground state", "method": {"name": "B3LYP", "program": "dft", "in_general": "The crystal is relaxed with density functional theory in a plane-wave PAW code, using B3LYP, a hybrid functional that was fitted to molecules, with a fifth of exact exchange, with spin. DFT starts from a learned potential's guess (PET-MAD or PET-OMat) where that lies near the starting structure, and from the starting structure too where the guess goes far. A few collinear magnetic orders are tried wherever a moment survives, and the relaxation keeps the starting symmetry unless such an order lowers it. All this is at 0 K, for perfectly ordered crystals, without zero-point energy, spin–orbit coupling, a Hubbard U or long-range dispersion forces. Here r²SCAN relaxes each crystal first and searches its magnetic orders. B3LYP then relaxes it again on a coarser k-mesh, and its energy is corrected to the usual mesh by the change that r²SCAN shows between the two. In HSE06, where we tested it, that leaves an error of about 2 meV per atom in an insulator, and up to 20 in a metal. Where both functionals give a crystal no moments and a gap of over 0.15 eV, and r²SCAN shows that the coarser mesh displaces its structure, that is corrected in the same way."}, "structure": {"cell": {"a": 6.079}, "sites": [["Sr", "4a", 0, 0, 0]], "relaxed_in": "B3LYP", "starting_structure": "a measured one from the Crystallography Open Database", "before_relaxation": {"space_group": "Fm-3m", "cell": {"a": 6.085}, "sites": [["Sr", "4a", 0, 0, 0]]}}, "values": {"volume_Å3_per_atom": 56.17, "density_g_per_cm3": 2.59, "formation_energy_eV_per_atom": 0.0, "band_gap_eV": 0.0, "magnetic_order": "none"}, "measured": ["Measured at an unlisted temperature: a = 6.085 Å (Wyckoff, Crystal Structures, volume 1, 1963; COD 9008484). The relaxed volume is 0.3% smaller."], "notes_on_the_results": {"notes": ["Relaxed Sr: space group Fm-3m, 1 atom in the primitive cell, 56.17 Å³ per atom, 2.59 g/cm³", "Neighbours: Sr has 12 Sr at 4.30 Å [cuboctahedron].", "Formation energy: 0.000 eV per atom, from fcc Sr (space group Fm-3m).", "Magnetism: no moments. r²SCAN gives moments, which didn't survive in B3LYP. Weak ones can be lost as a run starts, so that isn't certain.", "r²SCAN had relaxed the crystal to 57.20 Å³ per atom.", "Band gap (B3LYP): none, or under 0.05 eV. The band edges aren't followed once the gap has closed, so how far the bands overlap or have crossed is unknown."]}, "run_times": {"this_calculation": ["r²SCAN single point, 5 runs (1 atom): from 4 s (1,024 k-points, light settings) to 7 s (16×16×16 k-mesh) on 4 vCPUs, summing to 27 s.", "r²SCAN relaxation, 4 runs (1 atom): from 8 s (15×15×15 k-mesh, 4 steps) to 16 s (15×15×15 k-mesh, spin-polarised, 2 steps) on 4 vCPUs (Intel Xeon), summing to 50 s.", "B3LYP single point, 2 runs (1 atom, 9×9×9 k-mesh, spin-polarised): 14 to 18 s each on 16 vCPUs (AMD EPYC).", "B3LYP single point, 2 runs (1 atom): 4 s (7×7×7 k-mesh) and 8 s (9×9×9 k-mesh) on 16 vCPUs (AMD EPYC).", "B3LYP relaxation (1 atom, 9×9×9 k-mesh, 5 steps): 22 s on 16 vCPUs (AMD EPYC).", "r²SCAN single point with band energies (1 atom, 9×9×9 k-mesh, bands at 132 k-points): 7 s on 4 vCPUs (Intel Xeon).", "B3LYP single point with band energies, 5 runs (1 atom, 7×7×7 k-mesh): from 5 s (bands at 15 k-points) to 9 s (bands at 14 k-points) on 16 vCPUs (AMD EPYC), summing to 30 s.", "Together these used 31 vCPU-minutes."]}}